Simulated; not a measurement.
{"formula": "C20H28Cu3N4O16", "space_group": "P-1", "property": "electric field gradients and quadrupole couplings", "method": {"name": "r²SCAN+rVV10", "program": "dft", "known_error": "In our tests on 74 crystals, none a known magnet or with a U, 83 quadrupole couplings lay typically 10% from the measured ones, but small ones can be far off, and in four salts with nearly degenerate d orbitals Fe's Mössbauer splittings were mostly 1.6 to 3 times too large."}, "notes": ["The gradients are for atoms at rest. Vzz is the tensor's principal value of largest size. A coupling is the size of eQVzz/h, for the isotope's tabulated quadrupole moment Q (Stone, IAEA, INDC(NDS)-0833, 2021). A site's number counts its element's sites in the structure's order.", "The gradients are those of the magnetic state, whose order, uneven filling of the orbitals or slight distortion can give a site a gradient or an asymmetry that the structure's symmetry forbids. Where it makes a site's atoms differ, the largest is given. An NQR line leaves out the hyperfine field of that order, which would split it.", "Our tests had no ²H, and no ¹⁴N in a molecule. Where water or a CH₃, NH₃ or NH₄ group turns, a measured coupling is an average, and can be far smaller.", "The remaining notes are on the crystal's structure and ground state.", "r²SCAN binds monovalent Cu in oxides too weakly against divalent Cu and the metal, by about 0.1 eV for each Cu atom in our test against measurement. So it makes Cu₂O unstable against CuO and Cu, though the real one is stable.", "Without a U, the gap in r²SCAN+rVV10 of a compound with moments on an open d shell can be several times too narrow.", "r²SCAN+rVV10 can choose the wrong magnetic order, or give one to a crystal that really has none."], "caution": "Some of these results are doubtful; see the notes after them.", "values": {"sites": {"N1": {"Vzz_1e21_V_per_m2": -5.11, "asymmetry": 0.55, "isotope": "14N", "quadrupole_coupling_size_MHz": 2.52, "highest_NQR_line_MHz": 2.24}, "N2": {"Vzz_1e21_V_per_m2": -5.61, "asymmetry": 0.04, "isotope": "14N", "quadrupole_coupling_size_MHz": 2.77, "highest_NQR_line_MHz": 2.11}, "H1": {"Vzz_1e21_V_per_m2": 2.64, "asymmetry": 0.04, "isotope": "2H", "quadrupole_coupling_size_MHz": 0.182, "highest_NQR_line_MHz": 0.139}, "H2": {"Vzz_1e21_V_per_m2": 3.19, "asymmetry": 0.09, "isotope": "2H", "quadrupole_coupling_size_MHz": 0.221, "highest_NQR_line_MHz": 0.171}, "H3": {"Vzz_1e21_V_per_m2": 3.2, "asymmetry": 0.09, "isotope": "2H", "quadrupole_coupling_size_MHz": 0.221, "highest_NQR_line_MHz": 0.171}, "H4": {"Vzz_1e21_V_per_m2": 2.84, "asymmetry": 0.05, "isotope": "2H", "quadrupole_coupling_size_MHz": 0.196, "highest_NQR_line_MHz": 0.15}, "H5": {"Vzz_1e21_V_per_m2": 2.71, "asymmetry": 0.07, "isotope": "2H", "quadrupole_coupling_size_MHz": 0.187, "highest_NQR_line_MHz": 0.144}, "H6": {"Vzz_1e21_V_per_m2": 2.67, "asymmetry": 0.02, "isotope": "2H", "quadrupole_coupling_size_MHz": 0.185, "highest_NQR_line_MHz": 0.14}, "H7": {"Vzz_1e21_V_per_m2": 2.89, "asymmetry": 0.06, "isotope": "2H", "quadrupole_coupling_size_MHz": 0.2, "highest_NQR_line_MHz": 0.153}, "H8": {"Vzz_1e21_V_per_m2": 3.27, "asymmetry": 0.12, "isotope": "2H", "quadrupole_coupling_size_MHz": 0.226, "highest_NQR_line_MHz": 0.176}, "H9": {"Vzz_1e21_V_per_m2": 3.3, "asymmetry": 0.15, "isotope": "2H", "quadrupole_coupling_size_MHz": 0.228, "highest_NQR_line_MHz": 0.18}, "H10": {"Vzz_1e21_V_per_m2": 2.86, "asymmetry": 0.07, "isotope": "2H", "quadrupole_coupling_size_MHz": 0.197, "highest_NQR_line_MHz": 0.152}, "H11": {"Vzz_1e21_V_per_m2": 4.4, "asymmetry": 0.11, "isotope": "2H", "quadrupole_coupling_size_MHz": 0.304, "highest_NQR_line_MHz": 0.236}, "H12": {"Vzz_1e21_V_per_m2": 3.7, "asymmetry": 0.11, "isotope": "2H", "quadrupole_coupling_size_MHz": 0.256, "highest_NQR_line_MHz": 0.199}, "H13": {"Vzz_1e21_V_per_m2": 2.8, "asymmetry": 0.04, "isotope": "2H", "quadrupole_coupling_size_MHz": 0.193, "highest_NQR_line_MHz": 0.147}, "H14": {"Vzz_1e21_V_per_m2": 2.83, "asymmetry": 0.07, "isotope": "2H", "quadrupole_coupling_size_MHz": 0.195, "highest_NQR_line_MHz": 0.15}, "Cu1": {"Vzz_1e21_V_per_m2": -16.0, "asymmetry": 0.22, "Vzz_axis": "at 90° to its shortest bond (to O)", "isotope": "63Cu", "quadrupole_coupling_size_MHz": 85.3, "highest_NQR_line_MHz": 43.0}, "Cu2": {"Vzz_1e21_V_per_m2": -15.2, "asymmetry": 0.04, "Vzz_axis": "at 89° to its shortest bond (to N)", "isotope": "63Cu", "quadrupole_coupling_size_MHz": 80.7, "highest_NQR_line_MHz": 40.4}, "C1": {"Vzz_1e21_V_per_m2": 2.64, "asymmetry": 0.59}, "C2": {"Vzz_1e21_V_per_m2": 3.62, "asymmetry": 0.31}, "C3": {"Vzz_1e21_V_per_m2": -0.95, "asymmetry": 0.79}, "C4": {"Vzz_1e21_V_per_m2": 3.54, "asymmetry": 0.26}, "C5": {"Vzz_1e21_V_per_m2": 2.96, "asymmetry": 0.82}, "C6": {"Vzz_1e21_V_per_m2": 3.41, "asymmetry": 0.24}, "C7": {"Vzz_1e21_V_per_m2": 2.75, "asymmetry": 0.21}, "C8": {"Vzz_1e21_V_per_m2": 3.58, "asymmetry": 0.31}, "C9": {"Vzz_1e21_V_per_m2": 4.05, "asymmetry": 0.02}, "C10": {"Vzz_1e21_V_per_m2": 2.98, "asymmetry": 0.95}, "O1": {"Vzz_1e21_V_per_m2": -9.76, "asymmetry": 0.85, "isotope": "17O", "quadrupole_coupling_size_MHz": 6.04, "highest_NQR_line_MHz": 1.64}, "O2": {"Vzz_1e21_V_per_m2": -9.33, "asymmetry": 0.95, "isotope": "17O", "quadrupole_coupling_size_MHz": 5.78, "highest_NQR_line_MHz": 1.54}, "O3": {"Vzz_1e21_V_per_m2": -9.9, "asymmetry": 0.78, "isotope": "17O", "quadrupole_coupling_size_MHz": 6.13, "highest_NQR_line_MHz": 1.68}, "O4": {"Vzz_1e21_V_per_m2": -11.6, "asymmetry": 0.5, "isotope": "17O", "quadrupole_coupling_size_MHz": 7.19, "highest_NQR_line_MHz": 2.06}, "O5": {"Vzz_1e21_V_per_m2": -12.7, "asymmetry": 0.89, "isotope": "17O", "quadrupole_coupling_size_MHz": 7.86, "highest_NQR_line_MHz": 2.12}, "O6": {"Vzz_1e21_V_per_m2": -15.2, "asymmetry": 0.78, "isotope": "17O", "quadrupole_coupling_size_MHz": 9.39, "highest_NQR_line_MHz": 2.58}, "O7": {"Vzz_1e21_V_per_m2": -12.9, "asymmetry": 0.34, "isotope": "17O", "quadrupole_coupling_size_MHz": 7.99, "highest_NQR_line_MHz": 2.35}, "O8": {"Vzz_1e21_V_per_m2": 9.36, "asymmetry": 0.98, "isotope": "17O", "quadrupole_coupling_size_MHz": 5.8, "highest_NQR_line_MHz": 1.54}}}, "structure": {"cell": {"a": 7.559, "b": 8.784, "c": 10.204, "alpha": 98.8, "beta": 90.23, "gamma": 100.88}, "sites": [["N", "2i", 0.0003, 0.5928, 0.314], ["N", "2i", 0.3706, 0.7645, 0.3137], ["H", "2i", 0.0278, 0.1874, 0.7319], ["H", "2i", 0.0627, 0.452, 0.7764], ["H", "2i", 0.0695, 0.4757, 0.6237], ["H", "2i", 0.1003, 0.9536, 0.5026], ["H", "2i", 0.1501, 0.2441, 0.5939], ["H", "2i", 0.1536, 0.7737, 0.5251], ["H", "2i", 0.265, 0.0373, 0.8136], ["H", "2i", 0.2802, 0.5375, 0.9549], ["H", "2i", 0.2848, 0.7941, 0.966], ["H", "2i", 0.3192, 0.1339, 0.4172], ["H", "2i", 0.3752, 0.9336, 0.0724], ["H", "2i", 0.3685, 0.5785, 0.8216], ["H", "2i", 0.3947, 0.8103, 0.7041], ["H", "2i", 0.4276, 0.3074, 0.8021], ["Cu", "1a", 0, 0, 0], ["Cu", "2i", 0.2484, 0.5449, 0.3152], ["C", "2i", 0.0225, 0.2438, 0.6443], ["C", "2i", 0.1034, 0.2328, 0.2053], ["C", "2i", 0.1328, 0.8456, 0.45], ["C", "2i", 0.1667, 0.3012, 0.0783], ["C", "2i", 0.3011, 0.8849, 0.3764], ["C", "2i", 0.3873, 0.0554, 0.7598], ["C", "2i", 0.3817, 0.0396, 0.3693], ["C", "2i", 0.444, 0.524, 0.5612], ["C", "2i", 0.4607, 0.9299, 0.6989], ["C", "2i", 0.4771, 0.2062, 0.753], ["O", "2i", 0.0295, 0.0899, 0.1887], ["O", "2i", 0.1312, 0.2071, 0.9708], ["O", "2i", 0.1292, 0.3199, 0.3155], ["O", "2i", 0.2465, 0.4405, 0.0908], ["O", "2i", 0.2764, 0.6015, 0.8842], ["O", "2i", 0.2764, 0.9007, 0.0081], ["O", "2i", 0.2971, 0.5613, 0.5405], ["O", "2i", 0.4883, 0.4777, 0.3253]], "relaxed_in": "r²SCAN+rVV10", "starting_structure": "a measured one from the Crystallography Open Database"}, "ground_state": {"method": "r²SCAN+rVV10", "program": "dft", "energy_above_hull_meV_per_atom": 167, "magnetic_order": "ferrimagnetic", "kind_of_order_is_decided_in_this_method": false}, "notes_on_the_results": {"notes": ["By Löwdin's projections, Cu1's d orbitals hold 9.28 electrons, and dxy + dx²−y² − (dxz + dyz)/2 − dz² is −0.63, with z along the axis of Vzz; Cu2's d orbitals hold 9.32 electrons, and dxy + dx²−y² − (dxz + dyz)/2 − dz² is −0.60, with z along the axis of Vzz. These counts move charge from anions to cations, so they compare only between sites with like neighbours, and to about 0.03 electron. A positive imbalance makes Vzz more positive, but uneven p orbitals, which aren't counted, often outweigh it.", "Where the asymmetry is near 1, Vzz's sign and axis say little.", "The remaining notes are on the crystal's structure and ground state.", "The magnetic order is undecided, since the lowest states are too close to rank with confidence."]}, "run_times": {"this_property": ["r²SCAN+rVV10 single point with electric field gradients (71 atoms, 64 k-points, spin-polarised): 2.1 min on 16 vCPUs (AMD EPYC).", "r²SCAN+rVV10 single point (71 atoms, 64 k-points, spin-polarised): 2.8 min on 16 vCPUs (AMD EPYC).", "Together these used 77 vCPU-minutes."]}}